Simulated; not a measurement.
{"subject": "Diffusion of one C adatom on Rh(111)", "series": ["Adatoms on Rh(111), in which the adatom changes", "C adatoms on metals' close-packed faces, in which the substrate's metal changes"], "substrate": "The cell has Rh₆₄ and one adatom, in 10.69 × 10.69 Å at 60°, and is 22.1 Å high. It was cut from the fcc crystal (a = 3.780 Å in PBEsol), with close-packed rows along x, and its lowest 32 atoms are held. The clean slab was relaxed in each semilocal method, also from one random shake, which found nothing lower by over 0.02 eV. No other reconstruction was tried, whatever the real face does.", "method": {"PBEsol": "Plane-wave PAW in the DFT code, with a cutoff of 420 eV (the middle of a smooth one), 3 × 3 k-points centred on Γ, Gaussian smearing of 0.15 eV extrapolated to zero, and a dipole correction. Sites and saddles were run without spin, unless a test of each found a lower magnetic state. Each site and saddle is converged to 0.03 eV/Å on DFT's own forces, and each saddle's DFT curvature along its path is negative or nearly zero, unless a doubt says otherwise. Forces had an SCF tolerance of 1e-6 eV an atom, which is looser than the default. Each energy had the default, and the program's search for lower electronic states. In a magnetic slab that search keeps the order of the slab's moments.", "r²SCAN+rVV10": "Converged in the same way at its own lattice constant (+0.2%), with a cutoff of 450 eV. Its points began at PBEsol's, and it had no search of its own for other sites or paths.", "RPBE": "Converged in the same way at its own lattice constant (+1.9%), with a cutoff of 420 eV. Its points began at PBEsol's, and it had no search of its own for other sites or paths.", "search": "The learned potential PET-MAD-S v1.6.0, corrected to this case's 11 PBEsol points, proposed the structures. From 6 unlike places it found 2 sites and traced 2 paths between sites. Exchange with the surface's atoms isn't covered. Every energy here is DFT's, but which sites a saddle joins, and the stability of each point in other directions, rest on that corrected potential.", "left_out": "The energies have no zero-point or thermal part, and no spin–orbit coupling. The cell is neutral, and the surface has no defects but those named."}, "known_errors": ["Against 87 measured barriers on flat faces, mostly of metals, r²SCAN+rVV10's median error is 26% (0.08 eV), more often too high than too low, which misses our mark of 20%. Between cases that share an adatom or a substrate and differ by over 0.1 eV, it has the right order in 169 of 186 pairs, with a mean error of 47% of the mean difference. The measurements have errors too, and those of different laboratories sometimes differ severalfold. On the 67 that all three have, the median errors are 25% in r²SCAN+rVV10, 26% in PBEsol and 19% in RPBE.", "Against 26 measured adsorption energies of metal atoms, nearly all on metals, r²SCAN+rVV10's median error is 26% (0.53 eV; always guessing the measured median gives 15%), and it binds too strongly in 21. That misses our mark of 10%.", "A harder search from other starts, begun on another potential, was made for 24 random cases of this sort. It changed none of 31 barriers by over 0.03 eV, and 2 more had a value in only one of the searches. Rearranged structures are only met by chance, and it met one over 0.1 eV below the usual search's lowest in 1 of those cases. In one its lowest site was 1.6 eV (20%) higher.", "In 15 random cases on flat metals, two more layers with a finer k-mesh and more vacuum changed barriers by a mean of 0.01 eV (2% of their mean size) and at most 0.03 eV, and adsorption energies by a mean of 0.04 eV (1% or less of their mean size) and at most 0.14 eV. In 1 case the larger cell gave no barrier. In one more the two cells' lowest sites were unlike structures, 2.8 eV apart.", "In 11 random cases on flat metals, a wider cell changed barriers by a mean of 0.01 eV (3% of their mean size) and at most 0.07 eV, and adsorption energies by a mean of 0.04 eV (1% of their mean size) and at most 0.11 eV. In one more the two cells' lowest sites were unlike structures, 1.1 eV apart."], "meanings": "An adsorption energy is from the clean slab and the free atom, and is negative where the atom binds. A barrier for hopping is the highest saddle on the lowest route that was found from the adatom's lowest site to a copy of it, less that site's energy. A structure counts as rearranged, and not as a site, if an atom of the slab has left its place, or if the adatom lies over 2 Å below where it would touch the slab from above (by covalent radii).", "doubts": ["Some of these results are doubtful; see the notes after them."], "energies_eV": {"barrier for hopping, in the easiest direction": {"PBEsol": 0.738, "r²SCAN+rVV10": 0.694, "RPBE": 0.671}, "adsorption energy": {"PBEsol": -7.965, "r²SCAN+rVV10": -7.357, "RPBE": -6.999}}, "agreement_between_methods": ["The barrier for hopping spans 0.067 eV among these 3 methods, or 10% of their mean size.", "The adsorption energy spans 0.966 eV among these 3 methods, or 13% of their mean size.", "They agree on the sign of each energy that more than one of them gives."], "rates_per_second": {"about": "At 25, 100, 250 and 400 °C, for crossing one copy of that saddle from the site that its barrier counts from, by transition-state theory with no tunnelling or recrossing. Every method takes PBEsol's prefactors, which treat the adatom alone, on a held slab, as a quantum harmonic oscillator. The prefactors haven't been checked against measurements, and an error of 0.1 eV in a barrier changes a rate 49-fold at 25 °C and 5.6-fold at 400 °C.", "hopping, in the easiest direction": {"prefactor": "1.2e13, 1.2e13, 1.2e13, 1.2e13 (from vibrations of 15.7, 15.7 and 17.1 THz at the site, and 18.1 and 20.4 THz across the saddle)", "PBEsol": "4.1e0, 1.3e3, 9.1e5, 3.5e7", "r²SCAN+rVV10": "2.3e1, 5.0e3, 2.4e6, 7.4e7", "RPBE": "5.5e1, 1.0e4, 4.0e6, 1.1e8", "fastest_over_slowest": "14, 8, 4.4, 3.2"}}, "routes_in_PBEsol": {"barrier for hopping, in the easiest direction": "Routes of this height span the whole plane. On the corrected potential one of them has 2 moves, of 1.5 and 1.5 Å, and advances by (-2.7, 0.0) Å."}, "sites_and_saddles_in_PBEsol": {"lowest site": {"place": "an hcp hollow (above an atom of the second layer)", "nearest_neighbours_A": "3 Rh at 1.88", "height_over_the_clean_slab's_outermost_atom_A": 1.01, "most_displaced_atom_of_the_slab": "Rh, by 0.11 Å", "adatom's_Bader_charge_e": -0.38, "adatom's_Hirshfeld_moment_muB": 0.0, "change_in_the_work_function_eV": 0.09, "atoms_around_the_adatom_A": "C 0.00 0.00 0.00; Rh 1.41 0.81 -0.94; Rh 0.00 -1.63 -0.94; Rh -1.41 0.81 -0.94; Rh 0.00 0.00 -3.17; Rh 0.00 3.14 -1.02; Rh 2.72 -1.57 -1.02; Rh -2.72 -1.57 -1.02; Rh 2.66 0.00 -3.16; Rh 1.33 2.31 -3.16; Rh -1.33 2.31 -3.16; Rh 1.33 -2.31 -3.16; Rh -1.33 -2.31 -3.16; Rh -2.66 0.00 -3.16"}, "saddle of the hop": {"energy_over_the_lowest_site_eV": 0.738, "place": "a bridge", "nearest_neighbours_A": "2 Rh at 1.81", "height_over_the_clean_slab's_outermost_atom_A": 1.14, "most_displaced_atom_of_the_slab": "Rh, by 0.16 Å", "adatom's_Bader_charge_e": -0.34, "adatom's_Hirshfeld_moment_muB": 0.0, "change_in_the_work_function_eV": 0.09, "adatom's_rough_share_of_the_motion_along_the_path": 0.9, "atoms_around_the_adatom_A": "C 0.00 0.00 0.00; Rh -1.47 -0.03 -1.05; Rh 1.47 -0.03 -1.05; Rh 0.00 2.25 -1.08; Rh 0.00 -2.38 -1.10; Rh 0.00 -0.84 -3.29; Rh -2.71 2.29 -1.14; Rh 2.71 2.29 -1.14; Rh -2.70 -2.40 -1.14; Rh 2.70 -2.40 -1.14; Rh 1.34 1.47 -3.28; Rh -1.34 1.47 -3.28"}, "other site 1": {"energy_over_the_lowest_site_eV": 0.245, "place": "an fcc hollow (above no atom of the second layer)", "nearest_neighbours_A": "3 Rh at 1.87", "height_over_the_clean_slab's_outermost_atom_A": 1.04, "most_displaced_atom_of_the_slab": "Rh, by 0.15 Å", "adatom's_Bader_charge_e": -0.37, "adatom's_Hirshfeld_moment_muB": 0.0, "change_in_the_work_function_eV": 0.09, "atoms_around_the_adatom_A": "C 0.00 0.00 0.00; Rh 1.41 -0.82 -0.92; Rh 0.00 1.63 -0.92; Rh -1.41 -0.82 -0.92; Rh 2.72 1.57 -1.04; Rh -2.72 1.57 -1.04; Rh 0.00 -3.14 -1.04; Rh -1.33 0.77 -3.19; Rh 1.33 0.77 -3.19; Rh 0.00 -1.54 -3.19"}}, "clean_surface": {"work_function_eV": {"PBEsol": 5.29, "r²SCAN+rVV10": 5.21, "RPBE": 4.95}, "top_layer's_d_band_centre_from_the_Fermi_level_eV": {"PBEsol": {"Rh": -1.87}}, "largest_Hirshfeld_moment_of_an_atom_muB": {"PBEsol": 0.0, "r²SCAN+rVV10": 0.5, "RPBE": 0.0}}, "free_atom": {"moment_muB": {"PBEsol": 2.0, "r²SCAN+rVV10": 2.0, "RPBE": 2.0}}, "notes_on_the_results": {"doubts": ["The clean slab is magnetic in r²SCAN+rVV10 (up to 0.50 μB on an atom), but not in PBEsol and RPBE. That magnetism may be an error of the functional, which its values then carry."]}, "run_times": ["r²SCAN+rVV10 relaxation of a bulk metal in the DFT code (1 atoms): 9 s on 8 vCPUs (AMD EPYC).", "r²SCAN+rVV10 relaxation of a clean slab (64 atoms): 1,197 s on 16 vCPUs (AMD EPYC).", "PBEsol relaxation of a bulk metal in the DFT code (1 atoms): 8 s on 8 vCPUs (AMD EPYC).", "PBEsol relaxation of a clean slab, 2 runs (64 atoms): 31 to 162 s each on 16 vCPUs (AMD EPYC).", "search for sites and paths on the learned potential PET-MAD-S v1.6.0 (65 atoms): 112 s on 8 vCPUs (Intel Xeon).", "PBEsol single points that steer the search in the DFT code (65 atoms): 169 s on 16 vCPUs (AMD EPYC 9755).", "search for sites and paths on the learned potential PET-MAD-S v1.6.0, corrected to the DFT points so far, 2 runs (65 atoms): 115 to 198 s each on 8 vCPUs (AMD EPYC).", "PBEsol points that settle a minimum, and its search for lower states, in the DFT code, 2 runs (65 atoms): 233 to 412 s each on 16 vCPUs (AMD EPYC).", "PBEsol points that settle a saddle, and its search for lower states, in the DFT code (65 atoms): 469 s on 16 vCPUs (Intel Xeon).", "PBEsol single point of a clean slab, with the search for lower states, in the DFT code (64 atoms): 168 s on 16 vCPUs (AMD EPYC).", "PBEsol states of a free atom in the DFT code (1 atoms): 39 s on 8 vCPUs (AMD EPYC).", "PBEsol single points for the adatom's vibrations in the DFT code, 2 runs (65 atoms): 153 to 463 s each on 16 vCPUs (AMD EPYC, Intel Xeon).", "r²SCAN+rVV10 single point of a clean slab, with the search for lower states, in the DFT code (64 atoms): 282 s on 16 vCPUs (AMD EPYC).", "r²SCAN+rVV10 states of a free atom in the DFT code (1 atoms): 32 s on 8 vCPUs (AMD EPYC).", "r²SCAN+rVV10 points that settle a minimum, and its search for lower states, in the DFT code, 2 runs (65 atoms): 862 to 903 s each on 16 vCPUs (Intel Xeon).", "r²SCAN+rVV10 points that settle a saddle, and its search for lower states, in the DFT code (65 atoms): 504 s on 16 vCPUs (AMD EPYC).", "RPBE relaxation of a bulk metal in the DFT code (1 atoms): 8 s on 8 vCPUs (AMD EPYC).", "RPBE relaxation of a clean slab, 2 runs (64 atoms): 42 to 255 s each on 16 vCPUs (AMD EPYC).", "RPBE single point of a clean slab, with the search for lower states, in the DFT code (64 atoms): 211 s on 16 vCPUs (AMD EPYC).", "RPBE states of a free atom in the DFT code (1 atoms): 84 s on 8 vCPUs (AMD EPYC 9755).", "RPBE points that settle a minimum, and its search for lower states, in the DFT code, 2 runs (65 atoms): 364 to 370 s each on 16 vCPUs (AMD EPYC).", "RPBE points that settle a saddle, and its search for lower states, in the DFT code (65 atoms): 301 s on 16 vCPUs (AMD EPYC)."]}